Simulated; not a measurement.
{"material": "amorphous SiO₂/largely crystalline HfO₂ with an oxide layer of 75% Ta and 25% Ca", "family": "dipole layers between amorphous silica and largely crystalline hafnia", "design": {"dopant": "Ca", "codopant": "Ta", "share": 75}, "added_cations_1e14_per_cm2": {"Ca": 1.81, "Ta": 5.44}, "method": "Learned potentials made this structure. NEP89 quenched the two films, and PET-MAD relaxed them, and then, with every mass set to 25 u, melted the middle of the stack at 5000 K, held it at 3200 K for 4.5 ps, cooled it to 1400 K in 9 ps and then to 100 K, and relaxed it. r²SCAN at 500 eV (PAW, Γ point, dipole correction) then relaxed it for up to 12 steps, towards 0.12 eV/Å. Atoms tagged 0 stayed where the potentials put them, and those tagged 2 moved as one body. The undoped stacks' and crystalline oxides' values were calculated beforehand in the DFT code, with the same PAW files. A threshold shift is the vacuum step of a blank, which is the same stack with a layer of HfO₂, less this stack's.", "check_against_measurements": "This method missed its check: for six elements, differences between mean shifts were 0.32 V off, where 0.25 was allowed and predicting no change gives 0.44. That supports a large change's direction, and not its size. The other quantities are unchecked. No measured shift was compared for Ca.", "limits": "There is no silicon channel, gate metal or fixed charge, and the layer was put at the interface by hand. The potentials have no explicit long-range electrostatics. PET-MAD's energies favour large dipoles more than r²SCAN's do, so it probably exaggerates differences between layers. The slab's free faces can set its gap. The melt's height is fixed by an assumed volume for each oxide, which the added thickness mostly repeats.", "note": "This is one small glass. Its step scatters from glass to glass by 0.6 to 1.2 V, depending on the layer, so only the mean of many is a prediction. A state's shares are as the DFT code divides it among the atoms, and another division would give other shares.", "zero_of_the_shifts": "The blank only adds HfO₂ to HfO₂, which should shift nothing, yet its vacuum step lies 0.26 ± 0.05 V from that of the stack with no layer, for an unknown cause. So the zero of these shifts is unsure by about that much, and those from the blank were mostly more negative than the measured ones.", "threshold_shift_of_all_cells_V": {"mean": -0.268, "standard_error": 0.07, "cells": 128, "mean_from_the_stack_with_no_layer": -0.003}, "r2SCAN": {"vacuum_step_hafnia_less_silica_eV": 0.024, "slab_gap_eV": 3.603, "highest_filled_state_shares": {"O": 0.95, "Si": 0.01, "Hf": 0.04, "Ta": 0.01, "Ca": 0.0}, "lowest_empty_state_shares": {"O": 0.53, "Si": 0.12, "Hf": 0.01, "Ta": 0.32, "Ca": 0.02}, "threshold_shift_V": -1.699, "largest_force_left_eV_per_angstrom": 0.067, "dopants": {"Ca": {"effective_coordination_number": 4.46, "oxygen_bond_angstrom": 2.331, "share_of_its_oxygens_on_Si": 0.71, "share_of_its_oxygens_on_Hf": 0.43}, "Ta": {"effective_coordination_number": 4.99, "oxygen_bond_angstrom": 1.93, "share_of_its_oxygens_on_Si": 0.29, "share_of_its_oxygens_on_Hf": 0.64}}, "Si_O_Si_bridges": 41, "oxygens_on_one_Si": 14, "O_O_bonds": 0}, "structure_from_the_learned_potentials": {"cell_angstrom": [10.5, 10.5, 30.0], "elements": "O O O Si O O O Si Si Si O O O O Si O O O O O O O O O O Si Si O O O Si Si O Si O O Si O O O Si Si Si O Si O O Si O O O O O O O O Si O Si O O Si Si O Si O Si Si O Si O O O Hf O O Hf O O Hf O O O Hf O O Hf Hf Hf O O Hf Hf O O O Hf Hf O O O O O O O Hf O Hf Hf Hf O O O O O O O Hf O O Hf O O Hf O Hf O O O Hf Hf O Hf O O O O O O O O Hf Hf O O O O Ta O Ta Ca O Ta O O O O O O Ca O O O O O Ta Ta Ta O", "tags": "1001110110101101100000101001101011100010000010100111001000101100001101112212211111121222211122112122221221111212122211112211211111112121122221211111111111111111111111111", "positions_angstrom": [[7.586, 3.255, 12.345], [8.244, 7.063, 5.405], [1.873, 1.411, 7.224], [6.104, 3.604, 11.87], [1.965, 2.922, 13.231], [2.543, 6.64, 10.413], [1.326, 9.439, 7.493], [6.374, 6.418, 10.722], [10.086, 2.838, 9.806], [7.905, 9.722, 8.701], [10.032, 3.986, 12.63], [9.821, 8.393, 6.683], [7.457, 7.434, 11.371], [2.333, 4.883, 18.636], [4.308, 3.884, 6.614], [5.858, 9.193, 12.438], [9.386, 1.985, 10.971], [9.495, 9.501, 9.03], [7.973, 9.884, 5.49], [5.726, 4.216, 5.89], [7.394, 2.097, 5.758], [3.8, 10.243, 7.719], [5.139, 2.882, 12.972], [7.485, 3.846, 7.807], [7.178, 5.796, 9.446], [7.238, 3.66, 6.194], [0.405, 1.994, 6.974], [3.584, 3.983, 10.775], [5.957, 5.234, 11.763], [1.698, 5.361, 7.96], [3.533, 7.941, 10.741], [2.68, 9.256, 8.341], [5.85, 3.065, 10.329], [4.455, 9.29, 13.266], [1.095, 3.128, 10.293], [7.784, 0.582, 7.82], [1.443, 4.853, 6.43], [3.001, 4.612, 5.919], [0.641, 5.026, 14.809], [8.394, 4.509, 5.415], [8.338, 4.94, 8.665], [3.43, 1.327, 7.614], [1.965, 6.646, 8.899], [0.536, 7.417, 8.956], [7.214, 9.019, 11.605], [4.382, 4.26, 8.217], [9.347, 4.275, 9.706], [0.031, 8.687, 8.086], [7.431, 8.528, 7.662], [4.22, 0.406, 13.407], [2.829, 9.294, 9.995], [6.748, 0.944, 13.863], [0.649, 3.451, 6.337], [0.347, 5.81, 5.626], [7.143, 9.737, 10.121], [4.195, 2.248, 6.526], [9.213, 5.822, 5.942], [9.158, 5.789, 7.568], [0.094, 5.389, 13.37], [9.852, 1.128, 6.094], [3.384, 8.473, 12.273], [5.24, 1.561, 13.959], [8.248, 0.815, 6.266], [3.086, 7.684, 8.281], [8.273, 8.459, 6.247], [10.147, 2.132, 8.369], [8.963, 4.456, 16.765], [4.438, 3.308, 9.56], [3.798, 1.894, 9.086], [9.062, 2.653, 12.448], [10.103, 9.331, 14.7], [5.035, 7.352, 10.409], [9.35, 1.023, 22.319], [5.427, 9.859, 23.02], [9.55, 5.638, 20.558], [4.153, 2.717, 24.217], [5.626, 6.18, 22.707], [3.3, 2.857, 20.371], [9.66, 7.92, 21.811], [4.574, 4.201, 19.917], [1.343, 0.928, 14.828], [1.588, 6.272, 20.716], [5.067, 1.904, 15.53], [3.046, 7.742, 23.964], [6.619, 0.689, 17.815], [1.258, 4.393, 22.524], [5.52, 2.646, 22.677], [7.98, 0.98, 23.855], [0.589, 6.389, 22.507], [3.216, 6.341, 16.215], [3.843, 10.333, 16.859], [6.614, 0.62, 19.998], [2.806, 4.396, 23.827], [3.607, 9.697, 24.412], [9.006, 3.644, 21.996], [7.345, 7.074, 21.648], [0.188, 2.591, 22.784], [0.847, 2.896, 15.218], [6.226, 8.128, 23.509], [7.075, 5.967, 24.204], [4.012, 4.3, 22.182], [6.541, 4.365, 22.3], [4.846, 6.181, 20.541], [8.94, 9.501, 23.817], [1.352, 8.337, 23.054], [8.533, 7.491, 19.978], [6.144, 2.939, 20.314], [3.797, 8.282, 16.593], [8.265, 3.879, 20.001], [8.201, 7.601, 23.379], [8.427, 1.75, 19.702], [9.349, 2.65, 24.337], [4.638, 0.755, 19.353], [1.675, 2.726, 24.389], [1.777, 6.151, 24.268], [1.33, 0.734, 22.849], [10.493, 9.994, 20.316], [4.198, 8.11, 20.288], [2.572, 3.521, 15.931], [9.986, 10.024, 17.933], [10.438, 9.83, 22.256], [4.08, 7.77, 22.306], [5.584, 9.466, 20.94], [8.005, 9.679, 17.414], [6.364, 0.037, 24.595], [10.427, 1.497, 19.113], [1.835, 0.54, 18.781], [0.923, 1.958, 20.794], [7.932, 3.984, 17.928], [1.312, 9.049, 18.945], [2.758, 1.011, 20.493], [0.032, 7.41, 19.003], [8.112, 4.293, 23.702], [7.727, 9.46, 19.529], [6.643, 0.918, 22.29], [9.8, 6.762, 13.416], [8.061, 5.651, 16.034], [6.874, 2.732, 24.185], [9.505, 6.026, 23.715], [4.03, 0.92, 22.341], [4.231, 6.008, 24.226], [6.794, 6.241, 17.53], [2.906, 1.116, 23.988], [5.578, 7.846, 17.372], [10.23, 5.358, 17.419], [7.424, 9.208, 15.465], [5.085, 5.151, 17.924], [0.535, 5.502, 19.307], [10.234, 3.631, 19.306], [4.821, 1.273, 17.377], [0.049, 8.622, 12.624], [8.937, 0.605, 16.033], [1.977, 3.915, 11.755], [9.37, 1.548, 13.549], [9.444, 3.36, 15.734], [8.469, 9.552, 12.495], [1.387, 5.594, 12.342], [7.361, 5.908, 19.412], [4.344, 8.577, 14.675], [9.968, 7.066, 15.83], [2.61, 9.359, 20.644], [1.513, 8.958, 16.726], [0.523, 1.782, 17.049], [8.287, 7.708, 17.756], [4.176, 2.956, 17.944], [0.454, 10.483, 16.128], [8.284, 10.455, 14.355], [3.353, 4.712, 17.095], [3.097, 8.0, 18.581]]}, "structure_after_r2SCAN": {"cell_angstrom": [10.5, 10.5, 30.0], "elements": "O O O Si O O O Si Si Si O O O O Si O O O O O O O O O O Si Si O O O Si Si O Si O O Si O O O Si Si Si O Si O O Si O O O O O O O O Si O Si O O Si Si O Si O Si Si O Si O O O Hf O O Hf O O Hf O O O Hf O O Hf Hf Hf O O Hf Hf O O O Hf Hf O O O O O O O Hf O Hf Hf Hf O O O O O O O Hf O O Hf O O Hf O Hf O O O Hf Hf O Hf O O O O O O O O Hf Hf O O O O Ta O Ta Ca O Ta O O O O O O Ca O O O O O Ta Ta Ta O", "tags": "1001110110101101100000101001101011100010000010100111001000101100001101112212211111121222211122112122221221111212122211112211211111112121122221211111111111111111111111111", "positions_angstrom": [[7.624, 3.313, 12.304], [8.244, 7.063, 5.405], [1.873, 1.411, 7.224], [6.126, 3.623, 11.849], [1.999, 2.949, 13.174], [2.547, 6.638, 10.409], [1.326, 9.439, 7.493], [6.379, 6.427, 10.697], [10.11, 2.852, 9.8], [7.905, 9.722, 8.701], [10.082, 3.992, 12.554], [9.821, 8.393, 6.683], [7.48, 7.437, 11.318], [2.374, 4.881, 18.496], [4.308, 3.884, 6.614], [5.894, 9.168, 12.415], [9.389, 1.991, 10.94], [9.495, 9.501, 9.03], [7.973, 9.884, 5.49], [5.726, 4.216, 5.89], [7.394, 2.097, 5.758], [3.8, 10.243, 7.719], [5.171, 2.892, 12.941], [7.485, 3.846, 7.807], [7.177, 5.802, 9.419], [7.238, 3.66, 6.194], [0.405, 1.994, 6.974], [3.579, 4.016, 10.755], [5.96, 5.25, 11.735], [1.698, 5.361, 7.96], [3.549, 7.941, 10.729], [2.68, 9.256, 8.341], [5.857, 3.078, 10.309], [4.495, 9.296, 13.239], [1.118, 3.154, 10.259], [7.784, 0.582, 7.82], [1.443, 4.853, 6.43], [3.001, 4.612, 5.919], [0.625, 5.007, 14.793], [8.394, 4.509, 5.415], [8.338, 4.94, 8.665], [3.43, 1.327, 7.614], [1.965, 6.646, 8.899], [0.536, 7.417, 8.956], [7.249, 9.015, 11.591], [4.382, 4.26, 8.217], [9.364, 4.289, 9.69], [0.031, 8.687, 8.086], [7.431, 8.528, 7.662], [4.262, 0.41, 13.35], [2.832, 9.291, 9.986], [6.802, 0.954, 13.739], [0.649, 3.451, 6.337], [0.347, 5.81, 5.626], [7.142, 9.75, 10.114], [4.195, 2.248, 6.526], [9.213, 5.822, 5.942], [9.158, 5.789, 7.568], [0.075, 5.388, 13.364], [9.852, 1.128, 6.094], [3.42, 8.476, 12.254], [5.296, 1.556, 13.906], [8.248, 0.815, 6.266], [3.086, 7.684, 8.281], [8.273, 8.459, 6.247], [10.147, 2.132, 8.369], [8.937, 4.386, 16.729], [4.43, 3.313, 9.57], [3.798, 1.894, 9.086], [9.084, 2.666, 12.415], [10.134, 9.303, 14.664], [5.04, 7.35, 10.368], [9.514, 0.998, 22.248], [5.591, 9.835, 22.949], [9.624, 5.614, 20.466], [4.317, 2.692, 24.147], [5.79, 6.156, 22.637], [3.361, 2.853, 20.296], [9.811, 7.89, 21.732], [4.661, 4.177, 19.872], [1.366, 0.932, 14.746], [1.67, 6.256, 20.612], [5.151, 1.891, 15.472], [3.21, 7.718, 23.893], [6.706, 0.691, 17.763], [1.422, 4.368, 22.454], [5.684, 2.622, 22.606], [8.144, 0.956, 23.785], [0.752, 6.365, 22.436], [3.348, 6.327, 16.134], [3.905, 10.331, 16.808], [6.707, 0.6, 19.943], [2.97, 4.371, 23.756], [3.771, 9.673, 24.342], [9.169, 3.616, 21.926], [7.49, 7.057, 21.576], [0.352, 2.567, 22.714], [0.868, 2.881, 15.211], [6.389, 8.104, 23.438], [7.239, 5.943, 24.134], [4.176, 4.276, 22.111], [6.704, 4.341, 22.23], [4.95, 6.162, 20.454], [9.104, 9.477, 23.747], [1.516, 8.313, 22.984], [8.655, 7.491, 19.912], [6.227, 2.897, 20.285], [3.873, 8.271, 16.567], [8.354, 3.846, 19.972], [8.365, 7.577, 23.308], [8.526, 1.718, 19.672], [9.513, 2.626, 24.266], [4.73, 0.752, 19.293], [1.839, 2.701, 24.319], [1.94, 6.127, 24.198], [1.494, 0.71, 22.778], [10.586, 9.952, 20.245], [4.306, 8.082, 20.216], [2.624, 3.51, 15.841], [10.074, 10.012, 17.86], [10.601, 9.806, 22.185], [4.244, 7.746, 22.235], [5.699, 9.44, 20.856], [8.083, 9.684, 17.362], [6.528, 0.013, 24.524], [10.515, 1.47, 19.076], [1.92, 0.512, 18.728], [1.023, 1.919, 20.732], [7.962, 3.891, 17.92], [1.406, 9.025, 18.89], [2.872, 0.993, 20.433], [0.111, 7.384, 18.884], [8.276, 4.269, 23.632], [7.838, 9.447, 19.445], [6.807, 0.894, 22.22], [9.734, 6.73, 13.414], [8.026, 5.573, 15.998], [7.038, 2.708, 24.115], [9.669, 6.002, 23.644], [4.194, 0.896, 22.271], [4.395, 5.984, 24.156], [6.826, 6.256, 17.502], [3.069, 1.092, 23.917], [5.643, 7.894, 17.4], [10.199, 5.305, 17.368], [7.404, 9.266, 15.402], [5.157, 5.139, 17.892], [0.592, 5.467, 19.214], [10.323, 3.594, 19.248], [4.903, 1.254, 17.324], [0.088, 8.548, 12.638], [9.012, 0.59, 15.965], [1.962, 3.978, 11.744], [9.412, 1.569, 13.51], [9.439, 3.31, 15.681], [8.521, 9.534, 12.453], [1.373, 5.659, 12.356], [7.47, 5.929, 19.326], [4.398, 8.577, 14.638], [9.916, 7.025, 15.848], [2.716, 9.338, 20.582], [1.605, 8.952, 16.648], [0.596, 1.766, 16.988], [8.362, 7.715, 17.614], [4.246, 2.943, 17.86], [0.529, 10.459, 16.063], [8.318, 10.459, 14.307], [3.444, 4.684, 17.007], [3.166, 7.97, 18.519]]}, "run_times": ["melt and quench of 2 cells with the learned potential PET-MAD, 64 runs (169 atoms): 2,121 to 4,996 s each on 4 vCPUs (AMD EPYC, Intel Xeon).", "r²SCAN relaxation, 128 runs (169 atoms): 104 to 1,045 s each on 16 vCPUs (AMD EPYC, Intel Xeon).", "HSE06 single point, 4 runs (169 atoms): 406 to 755 s each on 16 vCPUs (AMD EPYC)."]}